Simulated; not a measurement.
{"formula": "Nd2NiGa12", "space_group": "P4/nbm", "property": "plasma frequency and Fermi velocity", "method": {"name": "r²SCAN", "program": "Our DFT code and BoltzTraP2 26.3.1", "known_error": "In our tests on 28 metals, its plasma frequencies missed the measured ones by 13% in the median and were mostly too high, most of all in the magnets Fe and FeSn, at 1.7 and 2.6 times the measured."}, "notes": ["BoltzTraP2 interpolated the bands from 654 irreducible k-points. The sums over the Fermi surface are at 300 K, without spin–orbit coupling. The plasma frequency is Drude's, unscreened. All electrons are taken to have one mean free path λ, which isn't calculated. Correlations that make electrons heavier are left out.", "The remaining notes are on the crystal's structure and ground state.", "Nd is calculated as trivalent, with its 4f electrons held in the core, so their moment and levels are left out. Its PAW file is pslibrary's, regenerated with an added f projector that was set by agreement with VASP."], "values": {"plasma_frequency_eV": 3.9, "rms_fermi_velocity_1e5_m_per_s": 6.76, "resistivity_times_mean_free_path_1e-16_ohm_m2": 26.1, "lowest_plasma_frequency_eV": 2.45, "highest_plasma_frequency_eV": 4.45, "resistivity_times_mean_free_path_along_best_axis_1e-16_ohm_m2": 20.9, "resistivity_times_mean_free_path_along_worst_axis_1e-16_ohm_m2": 51.7}, "structure": {"origin_choice": 2, "cell": {"a": 6.014, "c": 15.299}, "sites": [["Nd", "4h", 0.75, 0.25, 0.243], ["Ni", "2c", 0.75, 0.25, 0], ["Ga", "4g", 0.25, 0.25, 0.1824], ["Ga", "4g", 0.25, 0.25, 0.3421], ["Ga", "8m", 0.0003, 0.9997, 0.0834], ["Ga", "8m", 0.0769, 0.9231, 0.5705]], "relaxed_in": "r²SCAN", "starting_structure": "a calculated one from the Materials Project"}, "ground_state": {"method": "r²SCAN", "program": "our DFT code", "energy_above_hull_meV_per_atom": 0, "magnetic_order_without_4f_moments": "none"}, "notes_on_the_results": {"notes": ["The plasma frequency is 4.45 eV in the ab plane and 2.45 along c, with a root mean square of 3.90. On their own k-mesh, these sums have 0.23 states per eV and atom at the Fermi level.", "The resistivity times λ is 20.9 × 10⁻¹⁶ Ω m² in the ab plane and 51.7 along c, with a harmonic mean of 26.1."]}, "run_times": {"this_property": ["Our DFT code, r²SCAN single point with band energies, 9 runs (30 atoms, 100 k-points): from 32 s (bands at 24 k-points) to 3.5 min (bands at 654 k-points) on 16 vCPUs, summing to 14 min.", "BoltzTraP2, band interpolation and Boltzmann transport, 5 runs (30 atoms): from 4 s (10 bands, 24 irreducible k-points) to 9 s (10 bands, 654 irreducible k-points) on 4 vCPUs (Intel Xeon), summing to 34 s.", "Together these used 3.8 vCPU-hours."]}}